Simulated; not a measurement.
{"formula": "ScMgRh4Ga2", "space_group": "P4/mmm", "property": "optical response and colour of a metal", "method": {"name": "r²SCAN", "program": "dft", "known_error": "In our tests on 21 metals, its reflectance near 633 nm missed the measured one by 4 percentage points in the median, but by 19 to 28 in copper, TiN and AuAl₂, and in an earlier test by 38 in VN."}, "notes": ["The spectrum is that of independent particles, without local fields or spin–orbit coupling. The free electrons' damping isn't calculated, but taken as 0.1 eV. The transitions between bands are smeared by 0.1 eV, and their lifetimes, which would smooth peaks and dips, are left out.", "A reflectance is a flat surface's at normal incidence, and the colour is that of its mirror reflection in daylight. They and ε are means over polarisations. The film is free-standing and has that mean ε, and the sunlight is AM1.5G. The sphere is far smaller than the wavelength, and a value for a range is a mean over photon energy. The dip is the lowest clear local minimum from 390 to 750 nm, and its place is only rough.", "The lowest plasmon is taken as the first energy at which ε₁ rises through zero with an ε₂ under 2, or under 5 if that zero is sharp. The strongest peak of energy loss can lie far higher. Over 8 eV ε₁ often grazes zero, so the plasmon can be many eV wide, and another zero could have counted. Its energy hasn't been tested against measurement."], "values": {"unscreened_plasma_energy_of_free_electrons_eV": 4.05, "polarisation_of_plasmon_and_onset": "none, as they are those of the mean ε", "lowest_plasmon_eV": 15.57, "interband_onset_eV": null, "reflectance_percent": {"450 nm": 41, "550 nm": 52, "633 nm": 52, "650 nm": 51}, "permittivity_at_633_nm": {"ε1": 4.0, "ε2": 20}, "dip_in_reflectance": {"wavelength_nm": 460, "reflectance_percent": 41}, "interband_ε2": {"0.5 eV": 28, "0.75 eV": 31, "1 eV": 29, "1.25 eV": 25, "1.5 eV": 22, "2 eV": 21, "3 eV": 14, "5 eV": 11}, "colour_CIELAB": {"L*": 77, "a*": -3, "b*": 10, "C*": 10}, "sunlight_absorbed_by_an_opaque_piece_percent": 47, "daylight_through_a_10_nm_film_percent": 25, "width_of_hyperbolic_range_eV": 0.0, "absorption_of_a_small_sphere_in_water_um2_per_um3": {"400 to 700 nm": 15, "700 to 1350 nm": 5.7}, "mean_interband_ε2_from_800_to_2500_nm": 28}, "structure": {"cell": {"a": 4.324, "c": 6.13}, "sites": [["Sc", "1a", 0, 0, 0], ["Mg", "1d", 0.5, 0.5, 0.5], ["Rh", "4i", 0, 0.5, 0.2543], ["Ga", "1b", 0, 0, 0.5], ["Ga", "1c", 0.5, 0.5, 0]], "relaxed_in": "r²SCAN", "starting_structure": "a calculated one from the Open Quantum Materials Database"}, "ground_state": {"method": "r²SCAN", "program": "dft", "energy_above_hull_meV_per_atom": 0, "magnetic_order": "none"}, "notes_on_the_results": {"notes": ["The free electrons' plasma energy is 4.05 eV (4.0 across c and 4.1 along c). The mean ε₁ first rises through zero at 0.79 eV, but with an ε₂ of 34 that is too damped to count as a plasmon. The lowest zero that is sharp, or has little loss, is the plasmon at 15.57 eV.", "Up to 8 eV, the mean ε₂ of the transitions between bands has a local peak of 31 at 0.8 eV. It is already over 1 at 0.3 eV, the lowest energy that is looked at, so no onset is given. A clear window, in which it stays under 1 just above the plasmon, is looked for only where the plasmon lies under 5 eV.", "At 633 nm, depending on the polarisation, it reflects 53% across c and 49% along c, a contrast of 4 points.", "Between 0.5 and 5 eV, a small sphere of it in water absorbs with its most prominent peak at 2.56 eV, where its cross-section for each volume is 21 μm² per μm³ and ε is 0.61 + 11i for the polarisation that absorbs most. By 5 eV that cross-section has risen further, to 46. The sphere's plasmon needs ε₁ near −3.5 and a small ε₂.", "From 0.73 eV to 1.19 eV, ε₁ is negative for one polarisation and positive for another, and that is the widest of several such stretches. But to count as hyperbolic it has to be larger in size than ε₂ in both, and no such range is 0.05 eV wide. Within that stretch it comes nearest at 0.84 eV, where ε is 2.8 + 34i across c and −2.9 + 34i along c."]}, "run_times": {"this_property": ["r²SCAN single point with independent-particle optics (8 atoms, 490 k-points, 245-point k-mesh for the optics, 119 bands, k·p interpolation between the k-points): 66 s on 4 vCPUs (AMD EPYC)."]}}